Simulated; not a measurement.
{"formula": "AlTi4N3", "space_group": "P6_3/mmc", "property": "the elastic constants, and the bulk, shear and Young's moduli", "method": {"name": "small strains, starting from the crystal as relaxed in optB88-vdW", "program": "VASP 6.6.1", "run_in": "optB88-vdW", "as_run": ["VASP strained the relaxed crystal, in optB88-vdW."], "in_general": "The cell is strained slightly along each independent direction, its atoms are relaxed, and the elastic constants are read from the stresses, in the ground state's own method and magnetic order. The moduli are Hill's means for a dense polycrystal at 0 K. They say how a perfect crystal gives at first, and nothing of when it yields or breaks. Our DFT code, VASP or ABINIT gives the forces and stresses, and our own scripts fit the constants to them. Outside our DFT code they also relax the atoms, and they correct VASP's stress for its cutoff."}, "notes": ["VASP strained the relaxed crystal, in optB88-vdW."], "structure": {"cell": {"a": 2.991, "c": 23.409}, "sites": [["Al", "2c", "1/3", "2/3", 0.25], ["Ti", "4e", 0, 0, 0.1544], ["Ti", "4f", "1/3", "2/3", 0.0538], ["N", "2a", 0, 0, 0], ["N", "4f", "1/3", "2/3", 0.6056]], "relaxed_in": "optB88-vdW", "starting_structure": "a measured one from the Crystallography Open Database"}, "values": {"bulk_modulus_in_GPa": 200, "shear_modulus_in_GPa": 151, "Young's_modulus_in_GPa": 362}, "notes_on_the_results": {"notes": ["Elastic constants in GPa (atoms relaxed under strains of about 2%, x along a and y in the plane of a and b): C₁₁ = 407, C₁₂ = 103, C₁₃ = 105, C₃₃ = 366, C₄₄ = 158.", "A polycrystal, by Hill's mean: bulk modulus 200 GPa, shear modulus 151 GPa, Young's modulus 362 GPa, Poisson's ratio 0.20."]}, "run_times": {"this_calculation": ["The learned potential PET-OMat, finite-difference Hessian to precondition DFT's relaxation, 4 runs (16 atoms): 11 to 13 s each on 4 vCPUs (Intel Xeon), summing to 46 s.", "VASP, optB88-vdW relaxation in a fixed cell for the elastic constants, 4 runs (16 atoms, 1,083 k-points): from 11 min (3 steps) to 33 min (4 steps) on 32 vCPUs, summing to 86 min.", "Together these used 46 vCPU-hours."]}}